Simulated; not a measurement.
{"formula": "C10H12S4", "space_group": "P-1", "property": "relaxed structure and formation energy", "method": {"name": "r²SCAN+rVV10", "program": "dft", "known_error": "On molecular and organic crystals with hydrogen in our tests, none with a Hubbard U, it put 14 formation energies 0.1 eV per atom below their measured enthalpies, and made volumes 5% too small, on average. Its competing phases and elements may have used any of our builds. Put on one zero, their energies agreed within 0.13 meV per atom in nine of ten, but about one magnetic run in fifty ended in another state."}, "notes": ["DFT took every step of the relaxation. No distortion of lower symmetry was looked for, except any that an order of spins or orbitals brings, so the crystal may be unstable against one.", "The hull is built from a list of measured and predicted phases of these elements, in the same method. Most of those were relaxed by a learned potential and then loosely by DFT, which in a few left the potential's cell as it was.", "The formation energy leaves out zero-point energy, which matters with so much hydrogen.", "The cohesive energy is relative to free atoms, and not to free molecules.", "An organic compound can lie far above the hull and still keep, since its bonds change only over high barriers.", "A label such as C1 counts that element's sites, in the structure's order.", "The formation energy is relative to graphite, H₂ molecules and orthorhombic S₈.", "Our list of phases has no other structure of this formula, so none was compared.", "In a crystal of molecules, the gap in r²SCAN+rVV10 was typically 35 to 45% narrower than by G₀W₀ in our tests."], "structure": {"cell": {"a": 5.963, "b": 6.28, "c": 7.767, "alpha": 107.12, "beta": 100.11, "gamma": 95.57}, "sites": [["C", "2i", 0.0151, 0.1132, 0.0298], ["C", "2i", 0.2671, 0.7652, 0.5774], ["C", "2i", 0.3129, 0.1916, 0.6901], ["C", "2i", 0.3878, 0.0084, 0.1884], ["C", "2i", 0.4097, 0.984, 0.7003], ["H", "2i", 0.2297, 0.7662, 0.4344], ["H", "2i", 0.1413, 0.1862, 0.7224], ["H", "2i", 0.1007, 0.7403, 0.616], ["H", "2i", 0.4191, 0.3471, 0.785], ["H", "2i", 0.3501, 0.6186, 0.5803], ["H", "2i", 0.2915, 0.2012, 0.5496], ["S", "2i", 0.2097, 0.753, 0.0405], ["S", "2i", 0.2774, 0.2568, 0.1726]], "relaxed_in": "r²SCAN+rVV10", "before_relaxation": {"source": "a measured one from the Crystallography Open Database", "space_group": "P-1", "cell": {"a": 6.116, "b": 6.419, "c": 8.081, "alpha": 106.87, "beta": 102.1, "gamma": 95.89}, "sites": [["C", "2i", 0.0154, 0.1103, 0.028], ["C", "2i", 0.2675, 0.7625, 0.5901], ["C", "2i", 0.3231, 0.1851, 0.6969], ["C", "2i", 0.3827, 0.0121, 0.1903], ["C", "2i", 0.4124, 0.9781, 0.7045], ["H", "2i", 0.1288, 0.7847, 0.5251], ["H", "2i", 0.1765, 0.1478, 0.6157], ["H", "2i", 0.2358, 0.6747, 0.6626], ["H", "2i", 0.3102, 0.2668, 0.8127], ["H", "2i", 0.3455, 0.683, 0.5076], ["H", "2i", 0.4229, 0.273, 0.6587], ["S", "2i", 0.2007, 0.7603, 0.0518], ["S", "2i", 0.2721, 0.2541, 0.1773]]}}, "values": {"formation_energy_eV_per_atom": 0.017, "energy_above_hull_meV_per_atom": 165, "cohesive_energy_eV_per_atom": 4.5, "band_gap_eV": 2.12, "gap_is_direct": true, "least_direct_gap_eV": 2.12, "density_g_per_cm3": 1.6, "volume_Å3_per_atom": 10.39, "magnetic_order": "none", "dimensions_of_bonding": 0, "is_polar": false, "nearest_neighbours_Å": {"C–H": 1.09, "C–C": 1.34, "C–S": 1.74}, "neighbours": {"C1 and C4": "1 C at 1.34 Å and 2 S at 1.74 to 1.78 Å", "C2 and C3": "3 H at 1.09 to 1.10 Å and 1 C at 1.49 to 1.50 Å", "C5": "3 C (1 at 1.34, 1 at 1.49 and 1 at 1.50 Å)", "H1, H2, H3, H4, H5 and H6": "1 C at 1.09 to 1.10 Å", "S1 and S2": "2 C at 1.74 to 1.78 Å (94 to 95° apart)"}, "lowest_mixture_of_other_formulas": [{"formula": "CH4", "space_group": "I-43m", "share_of_atoms": 0.577, "formation_energy_eV_per_atom": -0.258, "structure_is_from": "the Materials Project"}, {"formula": "C", "share_of_atoms": 0.269}, {"formula": "S", "share_of_atoms": 0.154}], "energy_above_that_mixture_meV_per_atom": 165}, "measured": ["The calculation began from the structure of COD 4001249 (Bando et al., Chemistry of Materials, 2008, doi:10.1021/cm801404d).", "Measured: volume 11.24 Å³/atom (293 K, diffraction)."], "notes_on_the_results": {"notes": ["Its volume ends 8% smaller than in the measured structure from which it began. The calculation leaves out thermal and zero-point expansion.", "The strongest bonds, judged by their lengths, form separate C₁₀H₁₂S₄ groups, and the shortest contact between those is H–H at 2.42 Å. Between atoms other than H it is C–C at 3.40 Å.", "No moments survive from a start with parallel spins.", "The band gap is direct, at Γ."]}, "run_times": {"relaxation_and_ground_state": ["The learned potential PET-MAD, first guess at the structure, which DFT may not use (26 atoms): 24 s on 4 vCPUs (Intel Xeon).", "r²SCAN+rVV10 single point, 2 runs (26 atoms, spin-polarised): 6 s (36 k-points) and 10 s (45 k-points) on 16 vCPUs (Intel Xeon).", "r²SCAN+rVV10 relaxation, 7 runs (26 atoms): from 5 s (30 k-points, 3 steps) to 35 s (36 k-points, 13 steps) on 16 vCPUs, summing to 2.2 min.", "r²SCAN+rVV10 single point with band energies, 2 runs (26 atoms, 45 k-points): 3 s (bands at 8 k-points) and 15 s (bands at 179 k-points) on 16 vCPUs.", "Together these used 45 vCPU-minutes."]}}